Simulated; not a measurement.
{"subject": "a clean grain boundary", "material": "Cu (fcc)", "boundary": "Σ9 (771)/(-5-57)[1-10] asymmetric tilt boundary", "method": "Plane-wave PAW DFT in our DFT code, at 0 K, without vibrations or spin–orbit coupling. The cell is a periodic bicrystal of 71 atoms, with two equivalent boundaries about 13 Å apart. r²SCAN relaxed its atoms (to 0.01 eV/Å, from a shaken start in place of the program's test for saddles) and its third vector, with the other two held at r²SCAN's bulk lattice. The boundary's energy is the bicrystal's excess over the perfect crystal, on the same k-points in the plane. The work of separation is the energy to part one boundary into two faces in the same repeat, so it has no plastic work and no larger reconstruction. The faces are as the cut leaves them, and may keep part of the boundary. r²SCAN relaxed the faces on a coarser mesh, and their energy is on the bicrystal's. The values in PBEsol and RPBE are single points on r²SCAN's structures, scaled evenly to each method's own bulk volume. The bicrystal's mesh has 136 k-points, a Gaussian smearing of 0.15 eV is extrapolated to none, and the smooth cutoff's middle is 450 eV in r²SCAN, 450 eV in PBEsol and 450 eV in RPBE. The search for lower electronic states was on for these energies.", "search": "Potentials only proposed the structures. 8,802 trials, many with annealing, varied the grains' slide and the boundary's number of atoms, in repeats of up to 2 coincidence cells. Most ran on the learned potential NEP89, and the learned potential PET-MAD ranked the best. The first two searches, which were independent, ended on the same energy. r²SCAN relaxed 5 candidates, and this is the lowest that ended soundly, or the simplest within 0.003 J/m² plus 0.7% of it. The cut is the weakest that the potential found among 55 flat and wavy ones, with the two weakest compared in r²SCAN.", "lab_check": "This sort missed its lab check, of clean boundaries in metals. The median of three of our higher-energy boundaries stood for a polycrystal. The energies were measured hot, and ours are at 0 K. Works of separation are unchecked.", "our_tests": "These are of samples from all our crystals. Of 62 boundaries searched again, about three times as long and from other seeds, 4 fell by 3 to 5% in energy and no other by over 1%. In 30, grains 1.7 times as thick changed the energy by 1.3% on average (at most 6.5%), and the excess volume by 0.03 Å (10% of its mean). Relaxing 13 again, with no symmetry and the program's own tolerances and test for saddles, left 12 within 0.5%, while one grain of the other transformed. On six, VASP's r²SCAN was within 3% of our DFT code's in the work of separation, and in the energy within 4%, or 0.003 J/m² for a twin of 0.02.", "doubts": ["Some of these results are doubtful; see the notes after them."], "geometry": {"disorientation_deg": 38.9, "lower_grain's_directions": {"x": "[1-10]", "y": "[1 1 -14]"}, "r²SCAN_lattice_constants_A": [3.576, 3.576, 3.576], "in_series": ["the misorientation of the (114) twin, on other planes through [1-10], at 64.8° (the plane's inclination to (114))"]}, "boundary_energy_J_m2": {"r²SCAN": 0.826, "PBEsol": 0.855, "RPBE": 0.673}, "work_of_separation_J_m2": {"r²SCAN": 2.74, "PBEsol": 2.89, "RPBE": 1.9}, "agreement": "The methods agree on the sign of the boundary's energy, and span 22% of r²SCAN's value. The methods agree on the sign of the work of separation, and span 36% of r²SCAN's value.", "r²SCAN_form": {"about": "A bond joins atoms within 3.05 Å. An atom is disturbed if its nearest shells, of twelve or more atoms, lie, as a root mean square, over a tenth of the shortest bond from their places in either grain. A hole's radius is the distance from its middle to the nearest nucleus. Counts are for one boundary.", "excess_volume_A3_per_A2": 0.2, "repeat_in_coincidence_cells": 1, "repeat's_area_A2": 31.8, "the_boundary's_plane_is": "no mirror or glide plane", "disturbed_atoms_per_nm2": 62.9, "net_bonds_missing_per_nm2": 6.3, "bonds_cut_in_separation_per_nm2": 56.6, "shortest_distances_A": {"bicrystal": {"Cu–Cu": 2.34}, "bulk": {"Cu–Cu": 2.53}}, "roomiest_hole's_radius_A": {"bicrystal": 2.01, "bulk": 1.79}}, "r²SCAN_sites": {"about": "The 12 most disturbed of the boundary's unlike sites, and then the bulk's.", "columns": ["element", "height_over_the_boundary_A", "in_each_repeat", "bonds", "shortest_bond_A", "mean_bond_A", "voronoi_volume_A3", "bader_charge_e"], "rows": [["Cu", -1.44, 1, 11, 2.45, 2.55, 12.2, 0.01], ["Cu", -0.97, 1, 11, 2.4, 2.5, 11.4, -0.04], ["Cu", -0.62, 1, 12, 2.45, 2.55, 11.6, -0.01], ["Cu", -2.06, 1, 10, 2.34, 2.45, 11.4, -0.03], ["Cu", 0.21, 1, 12, 2.47, 2.57, 11.9, 0.02], ["Cu", 0.19, 1, 11, 2.34, 2.56, 12.3, 0.02], ["Cu", 1.14, 1, 12, 2.42, 2.52, 11.2, -0.02], ["Cu", 0.66, 1, 12, 2.43, 2.53, 11.4, -0.03], ["Cu", 0.68, 1, 12, 2.45, 2.58, 12.0, 0.02], ["Cu", -3.11, 1, 11, 2.4, 2.47, 11.1, -0.04], ["Cu", -1.79, 1, 13, 2.52, 2.62, 12.3, 0.03], ["Cu", 2.5, 1, 12, 2.49, 2.57, 11.9, 0.03], ["Cu", "bulk", null, 12, 2.53, 2.53, 11.4, 0.0]]}, "r²SCAN_other_forms": [{"repeat_in_coincidence_cells": 1, "boundary_energy_J_m2": 0.835, "excess_volume_A3_per_A2": 0.24}, {"repeat_in_coincidence_cells": 1, "boundary_energy_J_m2": 0.846, "excess_volume_A3_per_A2": 0.24}], "r²SCAN_structure": {"about": "The relaxed bicrystal, in Cartesian Å. One boundary lies at z = 12.96, and the other at about 1.", "cell": [[2.528, 0.0, 0.0], [-1.264, 12.578, 0.0], [1.264, -4.211, 25.915]], "atoms": ["Cu 1.90 3.87 0.05", "Cu 0.63 5.98 0.51", "Cu 0.63 12.34 0.52", "Cu 0.63 1.89 0.98", "Cu -0.63 10.23 1.00", "Cu 0.63 8.05 1.81", "Cu 0.63 4.08 2.16", "Cu 0.63 0.05 2.63", "Cu 1.90 6.10 2.98", "Cu -0.63 9.60 3.25", "Cu 1.90 2.24 3.38", "Cu 0.63 11.35 4.29", "Cu 0.63 7.81 4.39", "Cu 0.63 4.34 4.54", "Cu 0.63 0.75 5.04", "Cu -0.63 9.65 5.68", "Cu 1.90 6.18 5.72", "Cu 1.90 2.70 5.97", "Cu 1.90 -1.00 6.68", "Cu 0.63 7.98 7.00", "Cu 0.63 4.60 7.14", "Cu 0.63 1.00 7.46", "Cu -0.63 9.87 8.18", "Cu 1.90 6.40 8.42", "Cu 1.90 2.93 8.46", "Cu 1.90 -0.75 9.10", "Cu 0.63 8.23 9.60", "Cu 0.63 4.77 9.75", "Cu 0.63 1.22 9.85", "Cu -0.63 10.34 10.77", "Cu 1.90 2.98 10.90", "Cu 1.90 6.48 11.17", "Cu 1.90 -0.05 11.52", "Cu 0.63 8.50 11.98", "Cu 0.63 4.53 12.34", "Cu 1.90 2.35 13.14", "Cu 1.90 -1.89 13.16", "Cu 0.63 0.24 13.62", "Cu 0.63 6.60 13.64", "Cu 1.90 8.71 14.09", "Cu 1.90 4.59 14.52", "Cu 0.63 2.54 15.23", "Cu 3.16 -1.68 15.46", "Cu 1.90 0.45 15.69", "Cu 1.90 6.68 15.96", "Cu 0.63 8.83 16.16", "Cu 0.63 4.58 16.72", "Cu 1.90 2.46 17.36", "Cu 0.63 0.35 17.75", "Cu 1.90 -1.78 17.77", "Cu 1.90 8.66 18.21", "Cu 0.63 6.51 18.29", "Cu 1.90 4.35 18.93", "Cu 0.63 2.18 19.54", "Cu 1.90 0.04 19.80", "Cu 3.16 -2.11 20.03", "Cu 0.63 8.33 20.26", "Cu 1.90 6.18 20.52", "Cu 0.63 4.02 21.13", "Cu 1.90 1.86 21.77", "Cu 3.16 -0.30 21.85", "Cu 1.90 -2.43 22.29", "Cu 1.90 8.02 22.31", "Cu 0.63 5.90 22.70", "Cu 1.90 3.78 23.34", "Cu 1.90 -0.47 23.90", "Cu 0.63 1.69 24.10", "Cu 0.63 7.91 24.37", "Cu 3.16 -2.53 24.60", "Cu 1.90 5.83 24.83", "Cu 0.63 3.78 25.54"]}, "notes_on_the_results": {"doubts": ["A lower candidate was set aside, since its grains had distorted to their middles or its relaxation hadn't ended.", "The grains are distorted even in their middles (an atom's neighbours lie up to 0.19 Å from their places), so the two boundaries interact. ", "Its other forms may differ from it only in their grains' thickness."]}, "run_times": ["search for the boundary's low forms, on the learned potential NEP89 (in LAMMPS) and the learned potential PET-MAD, 6 runs: 784 to 1,196 s each on 16 vCPUs (AMD EPYC, Intel Xeon).", "r²SCAN relaxation of the bulk, in our DFT code (1 atoms): 13 s on 16 vCPUs (AMD EPYC).", "r²SCAN relaxation of one form of the boundary, with single points of it and of the perfect crystal, in our DFT code, 5 runs (66 to 71 atoms): 232 to 385 s each on 16 vCPUs (AMD EPYC).", "r²SCAN single points of the bicrystal and the perfect crystal, in our DFT code, 3 runs (66 to 71 atoms): 1,442 to 3,050 s each on 16 vCPUs (AMD EPYC).", "search for the weakest cut, on the learned potential PET-MAD (71 atoms): 82 s on 16 vCPUs (AMD EPYC).", "r²SCAN relaxation and single point of the cleaved cell, in our DFT code, 2 runs (71 atoms): 1,377 to 1,614 s each on 16 vCPUs (AMD EPYC).", "PBEsol relaxation of the bulk, in our DFT code (1 atoms): 12 s on 16 vCPUs (AMD EPYC).", "PBEsol single points of the bicrystal and the perfect crystal, in our DFT code (71 atoms): 1,883 s on 16 vCPUs (AMD EPYC).", "PBEsol single point of the cleaved cell, in our DFT code (71 atoms): 1,496 s on 16 vCPUs (AMD EPYC).", "RPBE relaxation of the bulk, in our DFT code (1 atoms): 13 s on 16 vCPUs (AMD EPYC).", "RPBE single points of the bicrystal and the perfect crystal, in our DFT code (71 atoms): 2,005 s on 16 vCPUs (AMD EPYC).", "RPBE single point of the cleaved cell, in our DFT code (71 atoms): 678 s on 16 vCPUs (AMD EPYC)."]}